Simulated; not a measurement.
{"formula": "BaSrMnWO6", "space_group": "F-43m", "property": "Bader charges", "method": {"name": "r²SCAN+U (U = 1.7 eV on Mn and 3 eV on W), with Bader's analysis of the density", "program": "our DFT code", "known_error": "In our tests on over 100 crystals, our DFT code's and VASP's mean charges of an element differed by 0.01 e in the median, and by about 0.3 e at most, in perchlorates, where our DFT code's match a calculation with all the electrons."}, "notes": ["A Bader charge is not an oxidation state: in a salt it's usually smaller, and in an alloy it also counts how the atoms share the space.", "Our own script averages the atoms' charges, and gives any maximum of the density on a bond between two like atoms of a non-metal or metalloid to those atoms.", "The values leave out spin–orbit coupling.", "The remaining notes are on the crystal's structure and ground state.", "In our tests on oxides of divalent Mn or Ni, the gap in r²SCAN with a U was mostly too narrow, by up to 1.8 eV.", "r²SCAN+U can choose the wrong magnetic order, or give one to a crystal that really has none."], "structure": {"cell": {"a": 8.142}, "sites": [["Ba", "4a", 0, 0, 0], ["Sr", "4b", 0.5, 0.5, 0.5], ["Mn", "4c", 0.25, 0.25, 0.25], ["W", "4d", 0.75, 0.75, 0.75], ["O", "24g", 0.5141, 0.25, 0.25]], "relaxed_in": "r²SCAN+U (U = 1.7 eV on Mn and 3 eV on W)", "starting_structure": "a calculated one from the Materials Project"}, "values": {"mean_charges_e": {"Ba": 1.6, "Sr": 1.67, "Mn": 1.57, "W": 3.17, "O": -1.33}, "mean_basin_volumes_Å3": {"Ba": 21.3, "Sr": 17.1, "Mn": 9.2, "W": 8.3, "O": 13.2}}, "ground_state": {"method": "r²SCAN+U", "program": "our DFT code", "energy_above_hull_meV_per_atom": 19, "magnetic_order": "antiferromagnetic"}, "run_times": {"this_property": ["Our DFT code, r²SCAN+U single point with Bader charges (20 atoms, 256 k-points, spin-polarised): 42 s on 16 vCPUs (AMD EPYC)."]}}